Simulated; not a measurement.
{"step": "Ta(CO)4* → Ta(CO)3* + CO*", "face": "TaSi₂(10-12)", "about": "Part of a network of reactions for the thermal atomic layer deposition of TaSi2 on itself. The slab was cut from the crystal at rev-vdW-DF2's lattice (a = 4.800, c = 6.586 Å), and is 7.6 Å thick, with its lowest 52% of atoms held and Si outermost. In rev-vdW-DF2 it had the lowest surface energy of 24 endings of 6 low-index faces that aren't polar, each in its smallest cell, at chemical potentials midway between those of the film's equilibria with its two neighbouring solids. In rev-vdW-DF2's tests of this slab with Cl, CO and an adatom, a finer k-mesh than the energies' moved an energy of adsorption by up to 0.009 eV (0.6%), a wider cell (where the site was the same) by 0.01 eV (0.7%), and more held layers by 0.06 eV (3.8%), where the percentages are of those energies' mean size.", "method": "Plane-wave PAW DFT in our DFT code. rev-vdW-DF2 made the structures and vibrations, from starts that learned potentials proposed, and r²SCAN+rVV10, optB88-vdW and RPBE are single points on those structures. optB88-vdW is close kin to rev-vdW-DF2, so their agreement shows little, and RPBE has no dispersion, so it binds large fragments too weakly. A star marks what is adsorbed. Each fragment is alone in its cell on a clean face, where a film that grows is crowded and rough. Energies are electronic, with no zero-point energy unless they say so. The slab is Ta27Si60, with its lowest 45 atoms held, in a cell of 1.53 nm² by 25 Å, with a dipole correction. Its k-mesh is 2×2 shifted for structures and 3×3 shifted for energies, which are extrapolated from a Gaussian smearing of 0.2 eV. Each energy had a search for lower electronic states. rev-vdW-DF2's also tested for a magnet, and the other methods have spin only where it found one. Wavenumbers are with the slab held still, so by the reduced mass the stretch of a bond to one of its atoms is too low, by up to about half where that atom is much the lighter. Reactants and products are each at their lowest found, and apart, from runs that aren't among those timed here. Atoms count as bonded within 1.22 times the sum of their covalent radii plus 0.1 Å, and hollows of different stacking aren't told apart.", "search": "The learned potential PET-MAD began 18 scans and 40 guesses with the bonds half made, and refined the lowest, which it also tried at 24 other places. Another learned potential climbed from 32 copies of the lowest tops. DFT tried 2 of the lowest paths, and a lower one may exist. Moves between sites and conformers are taken to be faster than the step. One calculator jumped between all these structures, which is the likely cause of any warning on its trajectory's energy.", "known_errors": ["Against 15 barriers of small molecules on Ru, Rh, Ir and NiAl, derived from measurements (three are those of functionals that match molecular beams, one of them RPBE), the mean absolute error was 0.41 eV (46% of the mean size) in rev-vdW-DF2, 0.50 (55%) in r²SCAN+rVV10, 0.35 (39%) in optB88-vdW and 0.16 (18%) in RPBE. On average rev-vdW-DF2 put the 7 from the gas 0.56 eV (77%) too low, the 5 splittings on the surface 0.29 eV (31%) too low and the 3 recombinations 0.28 eV (22%) too high. In rev-vdW-DF2, 29 differences between them of over 0.2 eV (0.87 on average) were 58% off, and 86% had the right sign. So rev-vdW-DF2 missed our pass mark (0.2 eV and 25%, with differences under 50% off and 85% right in sign). RPBE met it. Trends between faces are barely tested. No measured case had a halogen, a precursor or a large ligand, or was on Mo or a silicide.", "In all 26 whole reactions that were checked against tabulated enthalpies (of metal halides, carbonyls and RuO₄), all four methods put the way from the gaseous precursor to the film too far uphill, by a mean 1.6 to 1.9 eV a molecule (47% to 57% of the mean size). Their spread doesn't show this error, and how it's shared among the steps is unknown.", "A random 162 steps were searched again on PET-MAD alone, about three times as hard and from another seed. In rev-vdW-DF2 its top was over 0.1 eV lower (about 14% of a typical barrier) in 24, and that much higher in 11. Only 10 of the lower ones were converged saddles that lead to the products, and those were at most 0.5 eV lower.", "As a test of the program alone, VASP made r²SCAN+rVV10 single points on the same structures for 1099 steps of smaller fragments without spin. Its barriers differed from our DFT code's by a mean 0.004 eV (0.6% of their mean size), and by at most 0.03."], "outcome": "The top is a saddle that was converged on DFT's forces, with a negative curvature along its mode. DFT relaxations from its two sides gave the structures before and after it. Those could stop at 0.05 eV/Å, so either may be a shelf and no true minimum.", "top_above_the_reactants_eV": {"rev-vdW-DF2": 0.37, "r²SCAN+rVV10": 0.36, "optB88-vdW": 0.27, "RPBE": -0.02, "range": "0.39 eV, 153% of their mean size (0.10 eV without RPBE)"}, "reaction_energy_eV": {"rev-vdW-DF2": -0.54, "r²SCAN+rVV10": -0.61, "optB88-vdW": -0.53, "RPBE": -1.0, "range": "0.47 eV, 70% of their mean size (0.08 eV without RPBE)", "signs": "agree"}, "rates": {"about": "By transition-state theory, at kT/h over the highest in free energy of the top and the two sides, with no tunnelling, diffusion or count of equivalent paths. Where two fragments meet, a constant is per site, and is to be multiplied by both coverages. The adsorbate's atoms vibrate harmonically on a rigid slab, with imaginary modes and those under 50 cm⁻¹ raised to that, which understates the entropy of what is loosely bound.", "°C": [200, 300, 400], "forward": {"rev-vdW-DF2_zero_point_change_to_the_top_eV": 0.0, "rev-vdW-DF2_prefactor_over_the_top_at_300_°C_per_s": "1.6e+13", "log10_rate_constant_per_s": {"rev-vdW-DF2": [9.1, 9.9, 10.4], "r²SCAN+rVV10": [9.3, 10.0, 10.5], "optB88-vdW": [10.3, 10.8, 11.2], "RPBE": [13.0, 13.1, 13.1], "range": [3.9, 3.2, 2.7], "range_without_RPBE": [1.2, 0.9, 0.8]}}, "backward": {"rev-vdW-DF2_zero_point_change_to_the_top_eV": 0.0, "rev-vdW-DF2_prefactor_over_the_top_at_300_°C_per_s": "7.5e+11", "log10_rate_constant_per_s": {"rev-vdW-DF2": [2.2, 3.9, 5.0], "r²SCAN+rVV10": [1.7, 3.4, 4.7], "optB88-vdW": [3.4, 4.9, 5.9], "RPBE": [1.2, 3.1, 4.4], "range": [2.2, 1.8, 1.5], "range_without_RPBE": [1.7, 1.5, 1.2]}}}, "in_rev-vdW-DF2": {"apart": {"Ta(CO)4*": "Ta to 5 Si and 2 Ta; C to 1 Si and 2 Ta; O to 2 Ta", "Ta(CO)3*": "Ta to 5 Si and 2 Ta", "CO*": "C to 1 Ta"}, "along_the_path": {"before": {"eV_against_the_top_on_the_structures_mesh": -0.25, "parting_Ta1–C6_Å": 2.55, "bonded": "Ta to 3 Si and 1 Ta; C to 1 Si and 2 Ta"}, "top": {"eV_against_the_top_on_the_structures_mesh": 0.0, "parting_Ta1–C6_Å": 3.47, "bonded": "Ta to 3 Si and 1 Ta; C to 1 Ta"}, "after": {"eV_against_the_top_on_the_structures_mesh": -0.01, "parting_Ta1–C6_Å": 3.63, "bonded": "Ta to 3 Si and 1 Ta; C to 1 Ta"}}, "at_the_top": {"bonds_to_the_slab_Å": {"Ta1–Si(s)": [2.56, 2.64, 2.64], "Ta1–Ta(s)": [3.11], "C6–Ta(s)": [2.1]}, "own_bonds_Å": {"Ta1–C2": 2.08, "C2–O3": 1.16, "Ta1–C4": 2.12, "C4–O5": 1.15, "C6–O7": 1.17, "Ta1–C8": 2.02, "C8–O9": 1.17}, "bader_charge_e": -0.28, "bader_charges_e": {"Ta1": 1.37, "C2": 0.72, "O3": -1.09, "C4": 0.8, "O5": -1.09, "C6": 0.64, "O7": -1.13, "C8": 0.65, "O9": -1.13}, "work_function_eV": {"clean": 4.94, "with_it": 5.37}, "d_band_centre_of_the_bonded_atoms_when_clean_eV": 0.59, "largest_move_of_a_slab_atom_Å": 0.32, "wavenumbers_cm-1": "33i 29 45 49 69 78 82 103 106 114 127 353 370 376 391 393 400 411 421 442 458 490 509 1844 1854 1928 1981", "structure_Å": "Ta1 0.00 0.00 1.29; C2 -0.27 1.49 2.73; O3 -0.41 2.31 3.53; C4 0.76 -1.45 2.63; O5 1.07 -2.29 3.36; C6 3.44 0.02 0.87; O7 3.18 0.27 1.99; C8 -1.72 -0.77 2.02; O9 -2.70 -1.25 2.45; Ta(s) 0.77 0.78 -1.62; Si(s) -1.69 -0.36 -0.60; Si(s) 1.43 -1.49 -0.36; Si(s) -0.80 2.22 0.11; Ta(s) 3.87 -0.38 -1.15"}}, "notes_on_the_results": {"doubts": ["Ta(CO)4* moves an atom of the slab by 1.29 Å, so it doesn't simply lie on the face as that was cut."]}, "run_times": ["a search for a fragment's poses with the learned potential PET-MAD (96 atoms): 921 s on 16 vCPUs (AMD EPYC).", "a search for a step's saddles with the learned potential PET-MAD (96 atoms): 1,696 s on 16 vCPUs (Intel Xeon).", "rev-vdW-DF2 search for a saddle and its ends in our DFT code, with the learned potential PET-MAD choosing the steps, 2 runs (96 atoms): 747 to 3,996 s each on 16 vCPUs (AMD EPYC, Intel Xeon).", "rev-vdW-DF2 relaxation of a slab in our DFT code (87 atoms): 36 s on 16 vCPUs (AMD EPYC).", "rev-vdW-DF2 single point on a slab in our DFT code, with a search for lower electronic states, 3 runs (87 to 96 atoms): 24 to 706 s each on 16 vCPUs (AMD EPYC, Intel Xeon).", "r²SCAN+rVV10 single point on a slab in our DFT code, with a search for lower electronic states, 2 runs (87 to 96 atoms): 135 to 612 s each on 16 vCPUs (AMD EPYC, Intel Xeon).", "optB88-vdW single point on a slab in our DFT code, with a search for lower electronic states, 2 runs (87 to 96 atoms): 43 to 175 s each on 16 vCPUs (AMD EPYC, Intel Xeon).", "RPBE single point on a slab in our DFT code, with a search for lower electronic states, 2 runs (87 to 96 atoms): 48 to 55 s each on 16 vCPUs (AMD EPYC).", "searches for saddles and their ends with a learned potential, and not DFT (96 atoms): 39 s on one shared H100.", "rev-vdW-DF2 force constants of an adsorbate by finite differences in our DFT code, 2 runs (96 atoms): 747 to 2,437 s each on 16 vCPUs (Intel Xeon)."]}